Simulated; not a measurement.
{"formula": "SrTi(AsO4)2", "space_group": "C2/m", "property": "effective masses", "method": {"name": "r²SCAN without spin–orbit coupling or phonons, as the bare bands' conductivity masses, averaged over each edge's carriers at 300 K", "program": "The DFT code and BoltzTraP2 26.3.1", "known_error": "In our tests against HSE06 with spin–orbit coupling, r²SCAN's mean masses were 8% off for the electrons of 12 semiconductors and 13% off for the holes of nine, which were mostly too light."}, "notes": ["A carrier's mass is the harmonic mean over directions.", "The distance to the next band is the least at one k-point, among the states within 0.1 eV of the edge.", "Values are capped at 50 mₑ. A heavier mass is only rough, and the interpolation's noise can make it far too light.", "Coordinates of k are in the reciprocal axes of the conventional cell.", "The remaining notes are on the crystal's structure and ground state.", "The gap in r²SCAN is typically 20 to 30% too narrow, by our tests."], "structure": {"cell": {"a": 8.224, "b": 5.46, "c": 7.42, "beta": 93.28}, "sites": [["Sr", "2a", 0, 0, 0], ["Ti", "2c", 0, 0, 0.5], ["As", "4i", 0.3685, 0, 0.7166], ["O", "4i", 0.2293, 0, 0.5413], ["O", "4i", 0.3013, 0, 0.9222], ["O", "8j", 0.0136, 0.2463, 0.3058]], "relaxed_in": "r²SCAN", "starting_structure": "a calculated one, made by putting other elements into a structure from the Materials Project or the Crystallography Open Database and relaxing it with the learned potential PET-OMat"}, "values": {"electron_mass_mₑ": 1.7, "electron_masses_by_direction_mₑ": {"along b": 0.86, "along a": 1.7, "normal to the ab plane": "over 50"}, "electron_density_of_states_mass_mₑ": 3.3, "effective_density_of_conduction_states_at_300_K_per_cm3": 1.5e+20, "conduction_bottom_at": "zone-boundary point k = (1, 0, −0.5)", "distance_to_the_next_conduction_band_eV": 0.42, "hole_mass_mₑ": 3.0, "hole_masses_by_direction_mₑ": {"along b": 1.6, "at 29° from c": 2.6, "at 29° from the normal to the bc plane": 48}, "hole_density_of_states_mass_mₑ": 5.3, "effective_density_of_valence_states_at_300_K_per_cm3": 3e+20, "valence_top_at": "zone-boundary point k = (1, 0, 0)", "distance_to_the_next_valence_band_eV": 0.12}, "ground_state": {"method": "r²SCAN", "program": "dft", "energy_above_hull_meV_per_atom": 14, "magnetic_order": "none"}, "notes_on_the_results": {"notes": ["The conduction band comes within 0.02 eV of its bottom at the zone-boundary point k = (1, 0, 0) too.", "Electrons, whose edge lies at the zone-boundary point k = (1, 0, −0.5): 0.86 mₑ along b, 1.71 along a and 350 normal to the ab plane, with a harmonic mean of 1.72. Their band comes within 0.02 eV of that edge at the zone-boundary point k = (1, 0, 0), where the gap counts as direct. Their density-of-states mass, with all bands and valleys, is 3.27 mₑ. At the edge's own wavevector, the next band lies 0.49 eV higher. Among the states within 0.1 eV of the edge, that vertical distance falls to about 0.42 eV."]}, "run_times": {"this_property": ["r²SCAN single point with band energies, 3 runs (12 atoms, 63 k-points): from 9 s (bands at 101 k-points) to 54 s (bands at 320 k-points) on 4 vCPUs, summing to 93 s.", "r²SCAN single point with band energies, 2 runs (12 atoms, 63 k-points): 9 s (bands at 286 k-points) and 14 s (bands at 261 k-points) on 16 vCPUs.", "BoltzTraP2, band interpolation and Boltzmann transport (12 atoms, 5 bands, 616 irreducible k-points): 7 s on 4 vCPUs (AMD EPYC).", "Together these used 13 vCPU-minutes."]}}